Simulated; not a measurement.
{"formula": "RbBeCrS3", "space_group": "Cmcm", "property": "orbital make-up of the electronic states", "method": {"name": "r²SCAN, with Löwdin's projections of the states", "program": "our DFT code", "known_error": "In our tests on 61 crystals, our DFT code and VASP agreed within 0.05 eV on a centre and 1 point on a share nine times in ten, but another choice of orbitals often changes a share by 10 to 60% of itself, and typically moves a centre by 0.1 eV, or by 0.3 for an early metal's d and 0.7 for a metal's p."}, "notes": ["Our DFT code projects the states on free atoms' orbitals, made orthogonal by Löwdin's method, and our own script averages over energy, so counts and shares are approximate.", "A shell's centre is the mean energy of the middle 80% of its filled states, over all its element's atoms, and its marks are the means around their 10% and 90% points. Its count includes its share of the bonds, so a formally empty shell has one too.", "Energies are from the valence-band top, and states are counted down to −17 eV. A shell may have gaps between its marks, so its centre is a mean and needn't be a level. Weight in a distant band can pull a mark far out, and the centre too.", "The shares of the highest filled and the lowest empty state are means over any states that are degenerate with them. Those within 0.3 eV can differ, since a flatter band nearby can outweigh that state.", "The rest of the states lies in shells that aren't named, such as most elements' outer s, or in no orbital, as between the atoms. Most metals' empty p shells aren't projected on, so their neighbours' counts and shares take in part of that weight.", "These states are calculated without spin–orbit coupling, which would split Rb 4p.", "The remaining notes are on the crystal's structure and ground state.", "r²SCAN can choose the wrong magnetic order, or give one to a crystal that really has none."], "caution": "The crystal's structure or ground state is in some doubt; see the notes after the results.", "values": {"filled_shells": {"Rb 4p": {"electrons_per_atom": 6.0, "centre_eV": -10.54, "lower_mark_eV": -11.0, "upper_mark_eV": -10.4}, "Cr 3d": {"electrons_per_atom": 4.7, "centre_eV": -1.81, "lower_mark_eV": -4.8, "upper_mark_eV": -0.4}, "S 3p": {"electrons_per_atom": 4.8, "centre_eV": -2.37, "lower_mark_eV": -4.4, "upper_mark_eV": -0.5}}, "shares_within_0.3_eV_of_the_valence_band_top_percent": {"S 3p": 70, "Cr 3d": 27, "the rest": 3}, "shares_within_0.3_eV_of_the_conduction_band_bottom_percent": {"Cr 3d": 67, "S 3p": 21, "the rest": 12}, "shares_of_the_highest_filled_state_percent": {"S 3p": 99, "the rest": 1}, "shares_of_the_lowest_empty_state_percent": {"Cr 3d": 73, "S 3p": 16, "the rest": 11}}, "structure": {"cell": {"a": 3.576, "b": 14.641, "c": 9.413}, "sites": [["Rb", "4c", 0, 0.2587, 0.25], ["Be", "4c", 0, 0.5344, 0.25], ["Cr", "4a", 0, 0, 0], ["S", "4c", 0, 0.9495, 0.25], ["S", "8f", 0, 0.3942, 0.5595]], "relaxed_in": "r²SCAN", "starting_structure": "a calculated one from the Open Quantum Materials Database"}, "ground_state": {"method": "r²SCAN", "program": "our DFT code", "energy_above_hull_meV_per_atom": 0, "magnetic_order": "antiferromagnetic"}, "notes_on_the_results": {"notes": ["The highest energy at which Rb 4p holds most of the states is −10.20 eV, and the next band begins 4.60 eV above that.", "The remaining notes are on the crystal's structure and ground state.", "Without a U, the gap in r²SCAN of a compound with moments on an open d shell can be several times too narrow."]}, "run_times": {"this_property": ["Our DFT code, r²SCAN single point with density of states (12 atoms, 147 k-points, 1,536-point k-mesh for the density of states, spin-polarised): 2.4 min on 16 vCPUs (Intel Xeon)."]}}